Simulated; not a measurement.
{"formula": "SrCa4O5", "space_group": "C2/m", "property": "relaxed structure and formation energy", "method": {"name": "r²SCAN", "program": "dft", "known_error": "On oxides and halides in our tests, it missed measured formation enthalpies by 0.07 eV per atom and volumes by 1% on average. Its competing phases and elements may have used any of our builds. Put on one zero, their energies agreed within 0.13 meV per atom in nine of ten, but about one magnetic run in fifty ended in another state."}, "notes": ["A learned potential took the relaxation's first steps, and DFT finished it. No distortion of lower symmetry was looked for, except any that an order of spins or orbitals brings, so the crystal may be unstable against one.", "The hull is built from a list of measured and predicted phases of these elements, in the same method. Most of those were relaxed by a learned potential and then loosely by DFT, which in a few left the potential's cell as it was.", "A label such as Ca1 counts that element's sites, in the structure's order.", "The formation energy is relative to fcc Sr (ferromagnetic in r²SCAN, unlike the real metal; the moments lower that metal by about 8 meV per Sr atom), fcc Ca and O₂ molecules.", "Our list of phases has no other structure of this formula, so none was compared.", "The gap in r²SCAN is typically 20 to 30% too narrow, by our tests."], "values": {"formation_energy_eV_per_atom": -3.15, "energy_above_hull_meV_per_atom": 20, "cohesive_energy_eV_per_atom": 5.58, "band_gap_eV": 4.08, "gap_is_direct": false, "least_direct_gap_eV": 4.36, "density_g_per_cm3": 3.77, "volume_Å3_per_atom": 14.46, "magnetic_order": "none", "dimensions_of_bonding": 3, "is_polar": false, "nearest_neighbours_Å": {"Ca–O": 2.35, "Sr–O": 2.5}, "neighbours": {"Sr": "6 O (2 at 2.50 and 4 at 2.51 Å) [SrO₆ octahedron, angles 87 to 93°]", "Ca1": "6 O at 2.37 to 2.48 Å [CaO₆ octahedron]", "Ca2": "6 O at 2.35 to 2.46 Å [CaO₆ octahedron]", "O1": "6 Ca (2 at 2.41 and 4 at 2.42 Å)", "O2": "5 Ca (1 at 2.35 and 4 at 2.44 Å) and 1 Sr at 2.50 Å", "O3": "4 Ca (2 at 2.37, 1 at 2.46 and 1 at 2.48 Å) and 2 Sr at 2.51 Å"}, "shortest_distances_of_other_pairs_Å": {"Ca–Ca": 3.39, "Sr–Sr": 3.44, "Sr–Ca": 3.45}, "lowest_mixture_of_other_formulas": [{"formula": "CaO", "space_group": "Fm-3m", "share_of_atoms": 0.8, "formation_energy_eV_per_atom": -3.219, "structure_is_from": "the Materials Project"}, {"formula": "SrO", "space_group": "Fm-3m", "share_of_atoms": 0.2, "formation_energy_eV_per_atom": -2.976, "structure_is_from": "the Materials Project"}], "energy_above_that_mixture_meV_per_atom": 20}, "structure": {"cell": {"a": 11.429, "b": 3.44, "c": 8.452, "beta": 119.49}, "sites": [["Sr", "2a", 0, 0, 0], ["Ca", "4i", 0.1979, 0, 0.7962], ["Ca", "4i", 0.399, 0, 0.5952], ["O", "2c", 0, 0, 0.5], ["O", "4i", 0.2039, 0, 0.3082], ["O", "4i", 0.3951, 0, 0.1074]], "relaxed_in": "r²SCAN", "before_relaxation": {"source": "a calculated one from the Alexandria database", "space_group": "C2/m", "cell": {"a": 11.533, "b": 3.473, "c": 8.528, "beta": 119.49}, "sites": [["Sr", "2a", 0, 0, 0], ["Ca", "4i", 0.1976, 0, 0.7963], ["Ca", "4i", 0.3987, 0, 0.595], ["O", "2c", 0, 0, 0.5], ["O", "4i", 0.2039, 0, 0.3082], ["O", "4i", 0.3953, 0, 0.1074]]}}, "notes_on_the_results": {"notes": ["Through its 6 O, Sr shares edges with 2 Sr and 10 Ca, and corners with 6 Ca. Through its 6 O, Ca1 shares edges with 3 Sr and 9 Ca, and corners with 2 Sr and 4 Ca (Ca–O–Ca 176 to 180°). Through its 6 O, Ca2 shares edges with 2 Sr and 10 Ca, and corners with 1 Sr and 5 Ca (Ca–O–Ca 176 to 180°).", "The relaxed crystal is itself among the listed phases, one from Alexandria.", "No moments survive from a start with parallel spins.", "The band gap is indirect, from Γ to the zone-boundary point k = (1, 0, 0). The least direct gap lies at the zone-boundary point k = (0.5, 0.5, 0). Here k is in the reciprocal axes of the conventional cell."]}, "run_times": {"relaxation_and_ground_state": ["The learned potential PET-MAD, first guess at the structure, which DFT may not use (10 atoms): 10 s on 4 vCPUs (AMD EPYC).", "r²SCAN single point, 2 runs (10 atoms): 9 s (81 k-points, spin-polarised) and 10 s (288 k-points) on 4 vCPUs (AMD EPYC).", "r²SCAN relaxation (10 atoms, 81 k-points, 4 steps): 7 s on 4 vCPUs (AMD EPYC 9R45).", "r²SCAN single point with band energies, 2 runs (10 atoms, 81 k-points): 8 s (bands at 18 k-points) and 20 s (bands at 132 k-points) on 4 vCPUs (AMD EPYC).", "Together these used 4.3 vCPU-minutes."]}}